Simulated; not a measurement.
{"formula": "Na2PaTi2S6", "space_group": "C2/m", "property": "relaxed structure and formation energy", "method": {"name": "r²SCAN", "program": "dft", "known_error": "On compounds of Pa to Cm in our tests, with or without rVV10, it missed over 50 measured formation enthalpies by 0.07 to 0.08 eV per atom and 147 volumes by 2.2% on average. Its competing phases and elements may have used any of our builds. Put on one zero, their energies agreed within 0.13 meV per atom in nine of ten, but about one magnetic run in fifty ended in another state."}, "notes": ["A learned potential took the relaxation's first steps, and DFT finished it. No distortion of lower symmetry was looked for, except any that an order of spins or orbitals brings, so the crystal may be unstable against one.", "The values with spin–orbit coupling rest on a further run, with no atom moved and the spins started along c. All the others leave it out. With Pa to Cm we haven't tested the coupling's effect on the formation energy against measurement, and it can differ much between functionals and between programs.", "The hull is built from a list of measured and predicted phases of these elements, in the same method. Most of those were relaxed by a learned potential and then loosely by DFT, which in a few left the potential's cell as it was.", "In our tests the cohesive energies of 22 transition metals missed by 0.4 eV per atom on average, and a compound carries its elements' errors in proportion.", "In our tests the cohesive energies of Th to Cm missed by up to 1 eV per atom.", "A label such as S1 counts that element's sites, in the structure's order.", "Our list of phases has no other structure of this formula, so none was compared.", "Few compounds of Pa have been made, so a missing competing phase is likelier than usual.", "A partly filled 5f shell has several states in r²SCAN, and a calculation can end in one that is up to 0.1 eV per atom above the lowest, with another gap and another ranking of the magnetic orders.", "The moments on protactinium are the spins alone, without the orbital moment, which opposes the spin and is usually as large or larger. The real moments on protactinium, and their order, may be quite different, or they may vanish.", "Protactinium has no stable isotope, so this crystal is radioactive.", "Without a U, r²SCAN can turn an insulating sulfide or selenide with moments into a metal, as r²SCAN did GaV₄S₈ in our tests, though most such metals had no gap in HSE06 either.", "r²SCAN can give a metal moments that are too large, or that the real one lacks, and can choose the wrong order."], "caution": "Some of these results are doubtful; see the notes after them.", "structure": {"cell": {"a": 6.349, "b": 11.126, "c": 7.071, "beta": 107.45}, "sites": [["Na", "4g", 0, 0.1645, 0], ["Pa", "2c", 0, 0, 0.5], ["Ti", "4h", 0, 0.3328, 0.5], ["S", "4i", 0.2788, 0, 0.2853], ["S", "8j", 0.2439, 0.175, 0.7142]], "relaxed_in": "r²SCAN", "before_relaxation": {"source": "a calculated one from the Alexandria database", "space_group": "C2/m", "cell": {"a": 6.324, "b": 11.083, "c": 7.178, "beta": 107.19}, "sites": [["Na", "4g", 0, 0.1641, 0], ["Pa", "2c", 0, 0, 0.5], ["Ti", "4h", 0, 0.3327, 0.5], ["S", "4i", 0.2803, 0, 0.2872], ["S", "8j", 0.2443, 0.1754, 0.7126]]}}, "values": {"formation_energy_eV_per_atom": -1.684, "energy_above_hull_meV_per_atom": 22, "cohesive_energy_eV_per_atom": 4.92, "band_gap_eV": 0.0, "states_at_fermi_level_per_eV_per_atom": 0.22, "unenhanced_sommerfeld_coefficient_mJ_per_K2_per_mol_of_atoms": 0.51, "density_g_per_cm3": 3.94, "volume_Å3_per_atom": 21.66, "magnetic_order": "antiferromagnetic", "kind_of_order_is_decided_in_this_method": false, "net_moment_μB_per_formula_unit": 0.0, "formation_energy_with_spin_orbit_eV_per_atom": -1.689, "band_gap_with_spin_orbit_eV": 0.0, "states_at_fermi_level_with_spin_orbit_per_eV_per_atom": 0.21, "dimensions_of_bonding": 3, "is_polar": false, "nearest_neighbours_Å": {"Ti–S": 2.52, "Pa–S": 2.66, "Na–S": 2.82}, "neighbours": {"Na": "6 S (2 at 2.82, 2 at 2.89 and 2 at 2.90 Å) [NaS₆ octahedron, angles 78 to 102°]", "Pa": "6 S at 2.66 Å [PaS₆ octahedron, angles 86 to 94°]", "Ti": "6 S (2 at 2.52, 2 at 2.53 and 2 at 2.54 Å) [TiS₆ octahedron, angles 86 to 93°]", "S1": "2 Ti at 2.54 Å, 1 Pa at 2.66 Å and 2 Na at 2.90 Å", "S2": "2 Ti at 2.52 and 2.53 Å, 1 Pa at 2.66 Å and 2 Na at 2.82 and 2.89 Å"}, "shortest_distances_of_other_pairs_Å": {"Na–Na": 3.66, "Ti–Ti": 3.67, "Pa–Ti": 3.68, "Na–Ti": 3.98, "Na–Pa": 3.98}, "lowest_mixture_of_other_formulas": [{"formula": "Ti3S4", "space_group": "P6_3/m", "share_of_atoms": 0.424, "formation_energy_eV_per_atom": -1.663, "structure_is_by_analogy": true}, {"formula": "Na3PaS4", "space_group": "P2/c", "share_of_atoms": 0.364, "formation_energy_eV_per_atom": -1.7, "structure_is_by_analogy": true}, {"formula": "NaPa2S5", "space_group": "P2_1/c", "share_of_atoms": 0.121, "formation_energy_eV_per_atom": -1.835, "structure_is_by_analogy": true}, {"formula": "Na2PaS3", "space_group": "C2/m", "share_of_atoms": 0.091, "formation_energy_eV_per_atom": -1.759, "structure_is_by_analogy": true}], "energy_above_that_mixture_meV_per_atom": 22}, "notes_on_the_results": {"notes": ["The states at the Fermi level are averaged over about 0.1 eV. Its bands overlap so little that this average may be what gives it most of them, so they and the Sommerfeld coefficient are only rough.", "Through its 6 S, Na shares edges with 3 Na, 2 Pa and 4 Ti, and corners with 2 Pa and 4 Ti. Through its 6 S, Pa shares edges with 4 Na and 6 Ti, and corners with 4 Na. Through its 6 S, Ti shares edges with 4 Na, 3 Pa and 3 Ti, and corners with 4 Na.", "The formation energy is relative to bcc Na, tetragonal Pa, ω-Ti (lower in r²SCAN than its usual form) and orthorhombic S₈.", "The magnetic order is undecided, since the lowest states are too close to rank with confidence.", "Any gap is under 0.05 eV, as the valence and conduction bands touch or nearly do. r²SCAN puts the filled 5f levels of protactinium too high and the empty ones too low, which can close a gap.", "With spin–orbit coupling it has no gap, as the valence and conduction bands touch. Without it there is none, as they touch."]}, "run_times": {"relaxation_and_ground_state": ["The learned potential PET-MAD, first guess at the structure, which DFT may not use (11 atoms): 11 s on 4 vCPUs (AMD EPYC).", "r²SCAN single point, 2 runs (11 atoms): 14 s (180 k-points, light settings) and 17 s (45 k-points, spin-polarised) on 4 vCPUs (Intel Xeon).", "r²SCAN single point, 23 runs (spin-polarised): from 6 s (22 atoms, 80 k-points, light settings) to 42 s (44 atoms, 48 k-points, light settings) on 16 vCPUs, summing to 6.8 min.", "r²SCAN relaxation, 5 runs (spin-polarised): from 16 s (11 atoms, 100 k-points, 5 steps) to 51 s (22 atoms, 48 k-points, 6 steps) on 16 vCPUs, summing to 3.0 min.", "r²SCAN single point with band energies, 3 runs (22 atoms, 256 k-points, spin-polarised): from 68 s (bands at 40 k-points) to 84 s (bands at 147 k-points) on 16 vCPUs (Intel Xeon), summing to 3.8 min.", "r²SCAN single point with density of states (22 atoms, 48 k-points, 384-point k-mesh for the density of states, spin-polarised): 59 s on 16 vCPUs (Intel Xeon).", "r²SCAN+SOC single point with density of states (22 atoms, 48 k-points, 384-point k-mesh for the density of states): 17 min on 16 vCPUs (Intel Xeon).", "r²SCAN+SOC single point with band energies (22 atoms, 48 k-points, bands at 12 k-points): 77 s on 16 vCPUs (Intel Xeon).", "Together these used 8.9 vCPU-hours."]}}